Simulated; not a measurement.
{"formula": "V2MoSiO6", "space_group": "P1", "property": "band gap and magnetic moments under pressure", "method": {"name": "r²SCAN+U (U = 1 eV on V and 2.7 eV on Mo), from cells of slightly less and more volume with the shape and atoms relaxed, at 0 K", "program": "our DFT code", "known_error": "In our tests of r²SCAN on nine mostly stiff crystals without moments, the gap's dE/d ln V was on average 1.0 eV from the measured one and its dE/dP 7 meV per GPa, though a soft crystal's error per GPa can be many times that, and those tests say nothing of a magnet's slopes."}, "notes": ["The remaining notes are on the crystal's structure and ground state.", "In r²SCAN+U, our DFT code puts Mo₂O₃, of which our lists have no measured sample, 0.2 eV per Mo below a mixture of Mo and MoO₂, with the metal at its fitted energy. VASP, whose U acts on other orbitals, puts it 0.1 eV above. So the energy of a reaction in which trivalent Mo changes its valence is unsure by a few tenths of an eV per Mo, which can bear on the energy above the hull.", "The gap in r²SCAN+U may be too narrow, but a U on Mo or W can also open a gap in a crystal that is really a metal.", "r²SCAN+U can choose the wrong magnetic order, or give one to a crystal that really has none."], "caution": "The crystal's structure or ground state is in some doubt; see the notes after the results.", "values": {"gap_slope_with_pressure_meV_per_GPa": -8.2, "gap_slope_with_log_volume_eV": 1.8, "least_direct_gap_slope_with_log_volume_eV": 1.54, "log_moment_slope_with_log_volume": 0.47, "hydrostatic_bulk_modulus_GPa": 221}, "structure": {"cell": {"a": 4.942, "b": 4.96, "c": 5.446, "alpha": 90.57, "beta": 116.69, "gamma": 118.88}, "sites": [["V", "1a", 0, 0, 0], ["V", "1a", 0.0035, 0.5105, 0.5127], ["Mo", "1a", 0.3901, 0.6945, 0.0889], ["Si", "1a", 0.3893, 0.1927, 0.5858], ["O", "1a", 0.2149, 0.3947, 0.3304], ["O", "1a", 0.2258, 0.286, 0.7771], ["O", "1a", 0.4897, 0.9409, 0.7787], ["O", "1a", 0.5035, 0.1057, 0.3319], ["O", "1a", 0.8311, 0.5415, 0.7751], ["O", "1a", 0.9332, 0.8231, 0.3318]], "relaxed_in": "r²SCAN+U (U = 1 eV on V and 2.7 eV on Mo)", "starting_structure": "a calculated one from the Alexandria database"}, "ground_state": {"method": "r²SCAN+U", "program": "our DFT code", "energy_above_hull_meV_per_atom": 107, "band_gap_eV": 0.61, "magnetic_order": "ferrimagnetic"}, "notes_on_the_results": {"notes": ["With 2% less and more volume (steps of 0.02 in ln V), and the shape and atoms relaxed, in the same magnetic order, the pressure changes by +4.60 and −4.22 GPa, which is a bulk modulus of 221 GPa. Each 1% of volume changes a by 0.35%, b by 0.33% and c by 0.33%, and the angles too.", "The r²SCAN+U gap changes by −35 meV when squeezed and by +37 meV when stretched, so dE/d ln V is 1.80 eV and dE/dP is −8.2 meV per GPa.", "The least direct gap changes by −30 meV when squeezed and by +31 meV when stretched, so its dE/d ln V is 1.54 eV and its dE/dP is −7.0 meV per GPa.", "The integral of the spin density's size, which is 0.74 μB per atom, changes by −0.97% when squeezed and by +0.91% when stretched, so d ln m/d ln V is 0.47. The net moment doesn't change.", "The remaining notes are on the crystal's structure and ground state.", "The lowest calculated mixture of competing phases rests on the fitted energy of Mo, with which that metal's compounds are usually off by 0.1 eV for each of its atoms, and seldom by over 0.3. Alloys and other metal-rich compounds of Mo are left out in r²SCAN+U, and one of them might lower the mixture."]}, "run_times": {"this_property": ["Our DFT code, r²SCAN+U relaxation in a fixed cell, 9 runs (10 atoms, 448 k-points, spin-polarised): from 32 s (1 step) to 1.7 min (5 steps) on 16 vCPUs (AMD EPYC), summing to 11 min.", "Our DFT code, r²SCAN+U single point with band energies, 3 runs (10 atoms, 448 k-points, bands at 160 k-points, spin-polarised): 19 to 33 s each on 16 vCPUs (AMD EPYC), summing to 80 s.", "Together these used 3.3 vCPU-hours."]}}